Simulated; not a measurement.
{"material": "amorphous SiO₂/largely crystalline HfO₂ with an oxide layer of 75% Zr and 25% Ga", "family": "dipole layers between amorphous silica and largely crystalline hafnia", "design": {"dopant": "Ga", "codopant": "Zr", "share": 75}, "added_cations_1e14_per_cm2": {"Ga": 1.81, "Zr": 5.44}, "method": "Learned potentials made this structure. NEP89 quenched the two films, and PET-MAD relaxed them, and then, with every mass set to 25 u, melted the middle of the stack at 5000 K, held it at 3200 K for 4.5 ps, cooled it to 1400 K in 9 ps and then to 100 K, and relaxed it. r²SCAN at 500 eV (PAW, Γ point, dipole correction) then relaxed it for up to 12 steps, towards 0.12 eV/Å. Atoms tagged 0 stayed where the potentials put them, and those tagged 2 moved as one body. The undoped stacks' and crystalline oxides' values were calculated beforehand in the DFT code, with the same PAW files. A threshold shift is the vacuum step of a blank, which is the same stack with a layer of HfO₂, less this stack's.", "check_against_measurements": "This method missed its check: for six elements, differences between mean shifts were 0.32 V off, where 0.25 was allowed and predicting no change gives 0.44. That supports a large change's direction, and not its size. The other quantities are unchecked. No measured shift was compared for Ga. No measured shift was compared for Zr.", "limits": "There is no silicon channel, gate metal or fixed charge, and the layer was put at the interface by hand. The potentials have no explicit long-range electrostatics. PET-MAD's energies favour large dipoles more than r²SCAN's do, so it probably exaggerates differences between layers. The slab's free faces can set its gap. The melt's height is fixed by an assumed volume for each oxide, which the added thickness mostly repeats.", "note": "This is one small glass. Its step scatters from glass to glass by 0.6 to 1.2 V, depending on the layer, so only the mean of many is a prediction. A state's shares are as the DFT code divides it among the atoms, and another division would give other shares.", "zero_of_the_shifts": "The blank only adds HfO₂ to HfO₂, which should shift nothing, yet its vacuum step lies 0.26 ± 0.05 V from that of the stack with no layer, for an unknown cause. So the zero of these shifts is unsure by about that much, and those from the blank were mostly more negative than the measured ones. This layer's mean shift is negative from the blank and positive from the stack with no layer, so the calculation doesn't show which way it moves a threshold.", "threshold_shift_of_all_cells_V": {"mean": -0.152, "standard_error": 0.068, "cells": 128, "mean_from_the_stack_with_no_layer": 0.113}, "r2SCAN": {"vacuum_step_hafnia_less_silica_eV": -1.63, "slab_gap_eV": 4.071, "highest_filled_state_shares": {"O": 0.95, "Si": 0.0, "Hf": 0.02, "Zr": 0.02, "Ga": 0.01}, "lowest_empty_state_shares": {"O": 0.38, "Si": 0.0, "Hf": 0.62, "Zr": 0.0, "Ga": 0.0}, "threshold_shift_V": -0.047, "largest_force_left_eV_per_angstrom": 0.113, "dopants": {"Ga": {"effective_coordination_number": 4.08, "oxygen_bond_angstrom": 1.855, "share_of_its_oxygens_on_Si": 0.38, "share_of_its_oxygens_on_Hf": 0.0}, "Zr": {"effective_coordination_number": 5.18, "oxygen_bond_angstrom": 2.072, "share_of_its_oxygens_on_Si": 0.32, "share_of_its_oxygens_on_Hf": 0.52}}, "Si_O_Si_bridges": 42, "oxygens_on_one_Si": 12, "O_O_bonds": 0}, "structure_from_the_learned_potentials": {"cell_angstrom": [10.5, 10.5, 29.0], "elements": "O O O O Si O O Si Si Si O O Si O O O O Si Si O O O O O Si Si O Si O O O O O Si Si Si O Si Si Si Si O O O O O O Si O O O O O O O O O O Si Si Si O O Si O O Si O O O Si O O O Hf O O Hf O O O Hf O O Hf O Hf Hf O O O O Hf Hf Hf O O O Hf Hf O O O O O O O Hf Hf Hf Hf O O Hf Hf O O O O Hf O O Hf Hf O Hf O Hf O O O Hf O O O O O O Hf O O O O O O Zr O O O O O O Ga Zr Ga O Zr O O Zr O Zr O O Zr O O", "tags": "01001011111001110110111010011010100000000111001001101010000100000110111021211212122221222112111221122222221111111222111112112112121212122222121111111111111111111111111", "positions_angstrom": [[6.782, 2.084, 7.459], [9.409, 8.382, 10.629], [2.41, 1.189, 8.256], [6.141, 0.869, 5.219], [2.752, 2.287, 16.232], [6.708, 7.78, 6.487], [6.574, 5.504, 11.748], [9.427, 1.16, 11.858], [10.282, 5.419, 9.744], [1.4, 10.263, 12.215], [2.174, 3.027, 11.77], [4.824, 8.987, 5.34], [7.979, 6.825, 6.906], [4.014, 0.252, 10.191], [4.808, 6.138, 9.79], [0.672, 6.515, 10.6], [10.348, 5.186, 8.141], [2.551, 0.267, 9.598], [8.371, 7.425, 9.821], [9.706, 1.882, 7.861], [1.53, 0.597, 10.796], [10.409, 10.453, 17.585], [8.76, 5.867, 10.113], [5.014, 4.557, 7.656], [5.211, 0.806, 11.078], [10.426, 5.354, 6.525], [1.465, 5.712, 6.074], [0.696, 3.66, 11.88], [2.255, 9.245, 9.179], [2.702, 5.34, 8.351], [0.201, 4.015, 10.396], [10.083, 3.88, 5.969], [10.135, 2.54, 12.41], [9.359, 0.531, 8.696], [7.016, 2.098, 5.846], [4.957, 0.007, 5.947], [5.346, 5.989, 5.397], [6.513, 0.741, 8.316], [1.21, 9.049, 7.979], [5.143, 7.518, 6.007], [9.977, 2.309, 6.315], [6.847, 7.727, 10.259], [1.352, 8.659, 11.927], [0.584, 4.67, 13.123], [9.336, 6.486, 6.03], [7.905, 10.429, 8.334], [5.432, 10.363, 12.368], [2.366, 6.455, 7.224], [0.948, 1.643, 5.98], [2.551, 0.287, 13.201], [6.28, 1.12, 9.902], [7.331, 5.355, 7.095], [9.401, 9.502, 15.147], [8.602, 1.874, 5.506], [3.994, 3.693, 10.028], [1.222, 7.476, 7.77], [6.362, 3.542, 5.446], [3.753, 7.246, 6.87], [2.174, 0.802, 6.66], [5.803, 6.696, 10.941], [5.979, 4.816, 6.376], [10.334, 9.829, 8.255], [5.356, 10.391, 7.545], [4.13, 4.898, 8.972], [1.809, 9.721, 6.632], [5.034, 7.405, 12.202], [3.715, 3.415, 11.604], [3.577, 0.885, 5.84], [9.368, 0.977, 10.258], [4.041, 4.523, 12.703], [0.082, 7.694, 11.594], [8.545, 7.534, 8.225], [7.606, 5.459, 21.954], [5.526, 3.94, 19.628], [2.354, 6.578, 22.251], [2.638, 6.832, 20.087], [9.309, 6.851, 20.17], [9.356, 1.327, 22.252], [0.523, 2.327, 18.294], [7.604, 7.986, 21.762], [7.527, 6.239, 18.22], [4.104, 3.995, 23.351], [4.096, 2.738, 21.768], [5.855, 7.951, 23.714], [2.354, 1.33, 22.252], [9.856, 4.831, 16.18], [5.857, 6.577, 22.246], [4.104, 9.244, 23.349], [2.357, 5.144, 23.781], [5.739, 1.875, 17.875], [10.167, 7.423, 17.77], [0.602, 7.985, 21.765], [9.31, 1.653, 17.369], [4.18, 2.281, 19.474], [4.328, 5.511, 19.103], [5.858, 5.143, 23.775], [0.603, 2.736, 21.77], [5.883, 9.204, 19.923], [6.652, 0.113, 18.638], [5.856, 1.328, 22.251], [9.356, 2.7, 23.723], [2.352, 7.952, 23.72], [5.855, 10.392, 23.778], [2.356, 10.394, 23.779], [4.104, 0.213, 21.959], [7.604, 2.735, 21.767], [9.306, 2.007, 15.306], [7.409, 7.748, 19.658], [7.386, 3.123, 19.547], [0.984, 3.57, 19.769], [3.936, 8.643, 19.59], [5.682, 6.599, 20.183], [10.342, 0.049, 12.627], [0.605, 9.24, 23.35], [7.606, 9.24, 23.348], [9.356, 10.39, 23.779], [4.095, 2.522, 15.336], [8.424, 9.348, 19.092], [4.372, 7.379, 18.074], [1.814, 0.489, 18.282], [6.58, 4.425, 14.832], [7.606, 0.21, 21.961], [9.345, 5.392, 17.989], [6.008, 3.164, 16.285], [9.354, 7.949, 23.717], [0.713, 7.412, 19.521], [7.83, 3.438, 17.485], [7.607, 3.994, 23.347], [5.953, 1.44, 20.218], [9.354, 5.143, 23.777], [1.818, 9.108, 19.145], [0.606, 3.992, 23.354], [2.233, 1.613, 20.109], [5.854, 2.703, 23.719], [3.903, 0.073, 18.833], [0.606, 0.209, 21.959], [0.607, 5.458, 21.961], [2.354, 2.702, 23.724], [9.357, 6.576, 22.248], [4.096, 7.988, 21.765], [0.738, 5.405, 18.882], [4.104, 5.461, 21.96], [7.347, 9.068, 13.694], [5.477, 7.032, 14.742], [9.255, 4.0, 19.618], [7.966, 0.484, 14.496], [4.681, 2.122, 11.962], [9.832, 7.241, 12.959], [5.166, 5.0, 17.201], [3.124, 2.625, 17.76], [2.927, 4.138, 19.741], [2.344, 0.72, 16.342], [8.782, 7.998, 14.196], [10.411, 3.679, 14.744], [5.568, 8.628, 13.498], [8.291, 1.382, 19.18], [8.907, 8.9, 17.041], [4.715, 9.63, 14.779], [1.583, 3.15, 15.545], [6.149, 6.886, 16.654], [7.836, 0.318, 16.82], [5.605, 5.441, 13.47], [8.115, 7.251, 15.786], [8.02, 1.157, 12.609], [4.348, 0.808, 14.023], [6.319, 1.551, 14.905], [6.701, 8.632, 17.531]]}, "structure_after_r2SCAN": {"cell_angstrom": [10.5, 10.5, 29.0], "elements": "O O O O Si O O Si Si Si O O Si O O O O Si Si O O O O O Si Si O Si O O O O O Si Si Si O Si Si Si Si O O O O O O Si O O O O O O O O O O Si Si Si O O Si O O Si O O O Si O O O Hf O O Hf O O O Hf O O Hf O Hf Hf O O O O Hf Hf Hf O O O Hf Hf O O O O O O O Hf Hf Hf Hf O O Hf Hf O O O O Hf O O Hf Hf O Hf O Hf O O O Hf O O O O O O Hf O O O O O O Zr O O O O O O Ga Zr Ga O Zr O O Zr O Zr O O Zr O O", "tags": "01001011111001110110111010011010100000000111001001101010000100000110111021211212122221222112111221122222221111111222111112112112121212122222121111111111111111111111111", "positions_angstrom": [[6.782, 2.084, 7.459], [9.472, 8.311, 10.591], [2.41, 1.189, 8.256], [6.141, 0.869, 5.219], [2.638, 1.931, 16.163], [6.708, 7.78, 6.487], [6.537, 5.416, 11.734], [9.389, 1.012, 11.847], [10.254, 5.332, 9.738], [1.369, 10.132, 12.17], [2.12, 2.895, 11.647], [4.824, 8.987, 5.34], [7.979, 6.825, 6.906], [4.001, 0.265, 10.17], [4.835, 6.13, 9.746], [0.707, 6.388, 10.558], [10.348, 5.186, 8.141], [2.544, 0.244, 9.582], [8.387, 7.384, 9.815], [9.706, 1.882, 7.861], [1.486, 0.488, 10.767], [10.266, 9.93, 17.451], [8.746, 5.82, 10.099], [5.014, 4.557, 7.656], [5.216, 0.771, 11.054], [10.426, 5.354, 6.525], [1.465, 5.712, 6.074], [0.647, 3.522, 11.847], [2.293, 9.222, 9.146], [2.702, 5.34, 8.351], [0.084, 3.905, 10.394], [10.083, 3.88, 5.969], [10.107, 2.381, 12.412], [9.359, 0.531, 8.696], [7.016, 2.098, 5.846], [4.957, 0.007, 5.947], [5.346, 5.989, 5.397], [6.513, 0.741, 8.316], [1.21, 9.049, 7.979], [5.143, 7.518, 6.007], [9.977, 2.309, 6.315], [6.879, 7.684, 10.305], [1.371, 8.529, 11.903], [0.568, 4.474, 13.13], [9.336, 6.486, 6.03], [7.905, 10.429, 8.334], [5.43, 10.276, 12.297], [2.366, 6.455, 7.224], [0.948, 1.643, 5.98], [2.505, 0.182, 13.152], [6.28, 1.122, 9.893], [7.331, 5.355, 7.095], [9.304, 9.136, 15.024], [8.602, 1.874, 5.506], [3.988, 3.675, 10.007], [1.222, 7.476, 7.77], [6.362, 3.542, 5.446], [3.753, 7.246, 6.87], [2.174, 0.802, 6.66], [5.811, 6.638, 10.923], [5.979, 4.816, 6.376], [10.334, 9.829, 8.255], [5.356, 10.391, 7.545], [4.13, 4.898, 8.972], [1.809, 9.721, 6.632], [4.942, 7.291, 12.136], [3.653, 3.33, 11.552], [3.577, 0.885, 5.84], [9.365, 0.947, 10.25], [3.904, 4.441, 12.669], [0.112, 7.563, 11.544], [8.545, 7.534, 8.225], [7.45, 4.847, 21.781], [5.352, 3.401, 19.547], [2.198, 5.966, 22.078], [2.494, 6.274, 19.909], [9.152, 6.279, 19.987], [9.2, 0.714, 22.079], [0.404, 1.8, 18.136], [7.448, 7.373, 21.589], [7.385, 5.765, 18.033], [3.948, 3.382, 23.178], [3.94, 2.126, 21.595], [5.698, 7.339, 23.541], [2.198, 0.717, 22.079], [9.676, 4.413, 16.044], [5.7, 5.965, 22.073], [3.947, 8.632, 23.176], [2.201, 4.532, 23.608], [5.648, 1.46, 17.752], [10.002, 6.917, 17.612], [0.445, 7.372, 21.592], [9.194, 1.132, 17.253], [4.022, 1.746, 19.358], [4.135, 4.966, 19.013], [5.701, 4.531, 23.602], [0.446, 2.123, 21.597], [5.726, 8.668, 19.756], [6.463, -0.417, 18.428], [5.699, 0.715, 22.078], [9.199, 2.087, 23.55], [2.196, 7.339, 23.547], [5.698, 9.779, 23.604], [2.199, 9.781, 23.606], [3.948, -0.4, 21.786], [7.448, 2.123, 21.594], [9.26, 1.59, 15.225], [7.248, 7.227, 19.495], [7.205, 2.56, 19.421], [0.814, 3.035, 19.635], [3.79, 8.106, 19.429], [5.543, 6.046, 20.021], [10.31, -0.106, 12.591], [0.448, 8.628, 23.177], [7.449, 8.627, 23.175], [9.199, 9.778, 23.606], [3.998, 2.216, 15.294], [8.244, 8.821, 18.903], [4.23, 6.857, 17.94], [1.677, -0.056, 18.113], [6.358, 4.386, 14.949], [7.449, -0.402, 21.788], [9.159, 4.84, 17.884], [5.915, 2.817, 16.218], [9.198, 7.336, 23.544], [0.562, 6.856, 19.327], [7.733, 3.008, 17.382], [7.45, 3.381, 23.174], [5.796, 0.866, 20.054], [9.198, 4.53, 23.604], [1.693, 8.556, 18.966], [0.449, 3.38, 23.181], [2.076, 1.012, 19.941], [5.698, 2.09, 23.546], [3.793, -0.447, 18.617], [0.449, -0.404, 21.786], [0.451, 4.845, 21.788], [2.197, 2.09, 23.551], [9.201, 5.964, 22.075], [3.94, 7.375, 21.592], [0.579, 4.856, 18.717], [3.948, 4.849, 21.787], [7.264, 8.772, 13.53], [5.234, 6.845, 14.678], [9.105, 3.428, 19.514], [7.896, 0.15, 14.394], [4.661, 2.078, 11.939], [9.83, 7.021, 12.842], [4.976, 4.52, 17.158], [3.019, 2.255, 17.683], [2.729, 3.597, 19.724], [2.225, 0.367, 16.22], [8.68, 7.666, 14.04], [10.34, 3.313, 14.636], [5.463, 8.422, 13.486], [8.121, 0.843, 19.011], [8.751, 8.387, 16.863], [4.676, 9.486, 14.722], [1.498, 2.825, 15.48], [5.968, 6.362, 16.514], [7.68, -0.156, 16.639], [5.495, 5.298, 13.416], [7.954, 6.864, 15.557], [7.972, 0.964, 12.558], [4.323, 0.646, 13.92], [6.304, 1.371, 14.778], [6.521, 8.136, 17.34]]}, "run_times": ["melt and quench of 2 cells with the learned potential PET-MAD, 64 runs (167 atoms): 3,161 to 8,061 s each on 4 vCPUs (AMD EPYC).", "r²SCAN relaxation, 128 runs (167 atoms): 102 to 1,540 s each on 16 vCPUs (AMD EPYC, Intel Xeon).", "HSE06 single point, 4 runs (167 atoms): 429 to 644 s each on 16 vCPUs (AMD EPYC)."]}